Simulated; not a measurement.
{"formula": "Ca8Sn2Ge", "space_group": "C2/m", "property": "electric field gradients and quadrupole couplings", "method": {"name": "r²SCAN", "program": "dft", "known_error": "In our tests on 74 crystals, none a known magnet or with a U, 83 quadrupole couplings lay typically 10% from the measured ones, but small ones can be far off, and in four salts with nearly degenerate d orbitals Fe's Mössbauer splittings were mostly 1.6 to 3 times too large."}, "notes": ["Spin–orbit coupling is left out, which can move the gradients at and beside Sn. In our tests it moved some heavy elements' by next to nothing, and Bi's in Bi₂Se₃ by over half.", "The gradients are those of the magnetic state, whose order, uneven filling of the orbitals or slight distortion can give a site a gradient or an asymmetry that the structure's symmetry forbids. An NQR line leaves out the hyperfine field of that order, which would split it."], "caution": "Some of these results are doubtful; see the notes after them.", "values": {"sites": null}, "structure": {"cell": {"a": 20.432, "b": 5.162, "c": 7.039, "beta": 105.85}, "sites": [["Ca", "4i", 0.092, 0, 0.4361], ["Ca", "4i", 0.1532, 0, 0.9786], ["Ca", "4i", 0.2769, 0, 0.6858], ["Ca", "4i", 0.4705, 0, 0.2034], ["Sn", "4i", 0.3201, 0, 0.2731], ["Ge", "2a", 0, 0, 0]], "relaxed_in": "r²SCAN", "starting_structure": "a calculated one from the Alexandria database"}, "ground_state": {"method": "r²SCAN", "program": "dft", "energy_above_hull_meV_per_atom": 93, "magnetic_order": "ferromagnetic", "kind_of_order_is_decided_in_this_method": false}, "notes_on_the_results": {"notes": ["The gradients are for atoms at rest. Vzz is the tensor's principal value of largest size, in 10²¹ V/m², and η its asymmetry. C_Q is the size of eQVzz/h, for ⁴³Ca, which has spin 7/2 and Q = −40.8 mb (Stone, IAEA, INDC(NDS)-0833, 2021). A site's number counts its element's sites in the structure's order. None is given as a value, since a gradient at Ca didn't settle.", "At Ca1, Vzz = −1.69 at 14° to its shortest bond (to Ge) and η = 0.60, so ⁴³Ca has C_Q = 1.67 MHz and its highest NQR line at 0.343 MHz. A coarser mesh of k-points changes it by 13%.", "The gradient at Ca2 didn't settle, since its Vzz of about −1.10 changes by 0.42 on a coarser mesh of k-points.", "At Ca3, Vzz = +1.79 at 59° to its shortest bond (to Sn) and η = 0.34, so ⁴³Ca has C_Q = 1.77 MHz and its highest NQR line at 0.374 MHz. A coarser mesh of k-points changes it by 18%.", "At Ca4, Vzz = +2.26 at 85° to its shortest bond (to Ge) and η = 0.16, so ⁴³Ca has C_Q = 2.23 MHz and its highest NQR line at 0.476 MHz. A coarser mesh of k-points changes it by 6%.", "Vzz at other sites: Sn +7.89, Ge −3.33. Vzz at Sn and Ge is unsure, since it changes much with the k-points.", "At another element's site that isn't called unsure, a coarser mesh of k-points may change the gradient by up to a quarter, or by 0.04 × 10²¹ V/m² where it is small.", "The remaining notes are on the crystal's structure and ground state.", "The magnetic order is undecided, since a rougher run with opposed spins, which are slight within the atomic spheres, ended near or below parallel spins and wasn't followed up. DFT often gives a metal weak moments that the real one lacks, so this one's may not be real."]}, "run_times": {"this_property": ["r²SCAN single point with electric field gradients (11 atoms, 648 k-points, spin-polarised): 13 min on 32 vCPUs (AMD EPYC).", "r²SCAN single point with electric field gradients (11 atoms, 240 k-points, spin-polarised): 2.2 min on 16 vCPUs (AMD EPYC).", "Together these used 7.6 vCPU-hours."]}}